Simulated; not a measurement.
{"formula": "ZrTi2N4", "space_group": "Cmcm", "property": "orbital make-up of the electronic states", "method": {"name": "r²SCAN, with Löwdin's projections of the states", "program": "our DFT code", "known_error": "In our tests on 61 crystals, our DFT code and VASP agreed within 0.05 eV on a centre and 1 point on a share nine times in ten, but another choice of orbitals often changes a share by 10 to 60% of itself, and typically moves a centre by 0.1 eV, or by 0.3 for an early metal's d and 0.7 for a metal's p."}, "notes": ["Our DFT code projects the states on free atoms' orbitals, made orthogonal by Löwdin's method, and our own script averages over energy, so counts and shares are approximate.", "A shell's centre is the mean energy of the middle 80% of its filled states, over all its element's atoms, and its marks are the means around their 10% and 90% points. Its count includes its share of the bonds, so a formally empty shell has one too.", "What a shell has below the lowest energy that is counted, as in the 2s bands of N, O and F, is left out, so its count can be short.", "Energies are from the Fermi level, and states are counted down to −12 eV. A shell may have gaps between its marks, so its centre is a mean and needn't be a level. Weight in a distant band can pull a mark far out, and the centre too.", "Densities of states are of both spins, and are converged to about 5%, except beside narrow peaks and in dips. Those at the Fermi level are averaged over about 0.1 eV, so beside a steep edge they take in its tail.", "The rest of the states lies in shells that aren't named, such as most elements' outer s, or in no orbital, as between the atoms. Most metals' empty p shells aren't projected on, so their neighbours' counts and shares take in part of that weight."], "caution": "The crystal's structure or ground state is in some doubt; see the notes after the results.", "values": {"filled_shells": {"Zr 4d": {"electrons_per_atom": 2.0, "centre_eV": -3.6, "lower_mark_eV": -5.3, "upper_mark_eV": -1.7}, "Ti 3d": {"electrons_per_atom": 2.2, "centre_eV": -3.55, "lower_mark_eV": -5.2, "upper_mark_eV": -1.6}, "N 2p": {"electrons_per_atom": 4.1, "centre_eV": -3.21, "lower_mark_eV": -5.2, "upper_mark_eV": -1.2}}, "states_at_the_fermi_level_per_eV_per_atom": 0.061, "mean_states_per_eV_per_atom_in_ranges_from_the_fermi_level": {"−1.5 to 0 eV": 0.29, "−0.3 to 0 eV": 0.074, "0 to 0.3 eV": 0.048, "0 to 1.5 eV": 0.085}, "shares_at_the_fermi_level_percent": {"N 2p": 66, "Ti 3d": 25, "Zr 4d": 7, "the rest": 2}, "states_at_the_fermi_level_per_eV_per_atom_of_its_element": {"Zr 4d": 0.031, "Ti 3d": 0.053, "N 2p": 0.07}}, "structure": {"cell": {"a": 2.979, "b": 9.775, "c": 9.973}, "sites": [["Zr", "4c", 0, 0.1143, 0.25], ["Ti", "8f", 0, 0.3679, 0.0696], ["N", "4a", 0, 0, 0], ["N", "4c", 0, 0.4573, 0.25], ["N", "8f", 0, 0.2681, 0.6177]], "relaxed_in": "r²SCAN", "starting_structure": "a calculated one from the Alexandria database"}, "ground_state": {"method": "r²SCAN", "program": "our DFT code", "energy_above_hull_meV_per_atom": 12, "magnetic_order": "none"}, "notes_on_the_results": {"notes": ["Within 1.5 eV of the Fermi level the density of states, per eV and atom and averaged over about 0.1 eV, is highest (0.60) at the lower end of that range. Within 1.5 eV of the Fermi level it is lowest (0.044) at +0.25 eV.", "The remaining notes are on the crystal's structure and ground state.", "The ground state's bands, in r²SCAN, touch or overlap only slightly, and that functional can close a real gap."]}, "run_times": {"this_property": ["Our DFT code, r²SCAN single point with density of states (14 atoms, 576 k-points, 3,703-point k-mesh for the density of states): 32 s on 16 vCPUs (AMD EPYC)."]}}